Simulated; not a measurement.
{"formula": "Y8C3OSe3", "space_group": "R-3m", "property": "relaxed structure and formation energy", "method": {"name": "r²SCAN", "program": "dft", "known_error": "On compounds other than oxides and halides in our tests, it missed measured formation enthalpies by 0.06 eV per atom and volumes by 1.6% on average. Its competing phases and elements may have used any of our builds. Put on one zero, their energies agreed within 0.13 meV per atom in nine of ten, but about one magnetic run in fifty ended in another state."}, "notes": ["A learned potential took the relaxation's first steps, and DFT finished it. No distortion of lower symmetry was looked for, except any that an order of spins or orbitals brings, so the crystal may be unstable against one.", "The hull is built from a list of measured and predicted phases of these elements, in the same method. Most of those were relaxed by a learned potential and then loosely by DFT, which in a few left the potential's cell as it was.", "In our tests the cohesive energies of 22 transition metals missed by 0.4 eV per atom on average, and a compound carries its elements' errors in proportion.", "The states at the Fermi level are averaged over about 0.1 eV.", "A label such as Y1 counts that element's sites, in the structure's order.", "Our list of phases has no other structure of this formula, so none was compared."], "values": {"formation_energy_eV_per_atom": -1.511, "energy_above_hull_meV_per_atom": 50, "cohesive_energy_eV_per_atom": 5.93, "band_gap_eV": 0.0, "states_at_fermi_level_per_eV_per_atom": 0.33, "unenhanced_sommerfeld_coefficient_mJ_per_K2_per_mol_of_atoms": 0.78, "density_g_per_cm3": 5.38, "volume_Å3_per_atom": 20.58, "magnetic_order": "none", "dimensions_of_bonding": 3, "is_polar": false, "nearest_neighbours_Å": {"Y–C": 2.5, "Y–O": 2.58, "Y–Se": 2.87}, "neighbours": {"Y1": "3 C at 2.52 Å, 3 Se at 2.87 Å and 3 Y at 3.37 Å [YC₃Se₃ octahedron, angles 81 to 95°]", "Y2": "2 C at 2.50 Å, 1 O at 2.58 Å, 2 Se at 2.89 Å and 5 Y (1 at 3.37, 2 at 3.47 and 2 at 3.60 Å) [YC₂OSe₂ square pyramid]", "C": "6 Y (4 at 2.50 and 2 at 2.52 Å)", "O": "6 Y at 2.58 Å", "Se": "6 Y (2 at 2.87 and 4 at 2.89 Å)"}, "lowest_mixture_of_other_formulas": [{"formula": "Y2CSe", "space_group": "R-3m", "share_of_atoms": 0.533, "formation_energy_eV_per_atom": -1.41, "structure_is_from": "Alexandria"}, {"formula": "Y3CO2", "space_group": "Immm", "share_of_atoms": 0.2, "formation_energy_eV_per_atom": -2.398, "structure_is_from": "Alexandria"}, {"formula": "Y3CSe2", "space_group": "Fddd", "share_of_atoms": 0.2, "formation_energy_eV_per_atom": -1.649, "structure_is_by_analogy": true}, {"formula": "Y", "share_of_atoms": 0.067}], "energy_above_that_mixture_meV_per_atom": 50}, "structure": {"cell": {"a": 7.426, "c": 19.397}, "sites": [["Y", "6c", 0, 0, 0.2348], ["Y", "18h", 0.1617, 0.8383, 0.0977], ["C", "9d", 0.5, 0, 0.5], ["O", "3b", 0, 0, 0.5], ["Se", "9e", 0.5, 0, 0]], "relaxed_in": "r²SCAN", "before_relaxation": {"source": "a calculated one from the Alexandria database", "space_group": "R-3m", "cell": {"a": 7.445, "c": 19.457}, "sites": [["Y", "6c", 0, 0, 0.235], ["Y", "18h", 0.1615, 0.8385, 0.0977], ["C", "9d", 0.5, 0, 0.5], ["O", "3b", 0, 0, 0.5], ["Se", "9e", 0.5, 0, 0]]}}, "notes_on_the_results": {"notes": ["Through its 3 C and 3 Se, Y1 shares edges with 12 Y, and corners with 6 Y (Y–C/Se–Y 180°). Through its 2 C, 1 O and 2 Se, Y2 shares edges with 8 Y, and corners with 9 Y (Y–C/Se/O–Y 92 to 180°).", "The formation energy is relative to hcp Y (ferromagnetic in r²SCAN, unlike the real metal; the moments lower that metal by about 40 meV per Y atom), graphite, O₂ molecules and trigonal Se.", "No lower state came from starting with parallel spins."]}, "run_times": {"relaxation_and_ground_state": ["The learned potential PET-MAD, first guess at the structure, which DFT may not use (15 atoms): 11 s on 4 vCPUs (AMD EPYC).", "r²SCAN single point, 4 runs (15 atoms): from 12 s (3×3×3 k-mesh, spin-polarised) to 25 s (5×5×5 k-mesh, spin-polarised, light settings) on 4 vCPUs (AMD EPYC), summing to 66 s.", "r²SCAN single point (15 atoms, 7×7×7 k-mesh): 10 s on 16 vCPUs (AMD EPYC).", "r²SCAN relaxation (15 atoms, 5×5×5 k-mesh, 5 steps): 10 s on 16 vCPUs (AMD EPYC).", "r²SCAN single point with band energies (15 atoms, 162 k-points, bands at 101 k-points): 15 s on 16 vCPUs (AMD EPYC).", "Together these used 14 vCPU-minutes."]}}